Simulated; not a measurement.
{"formula": "AgCu2Se2", "space_group": "P-3m1", "property": "one free layer's structure and bands, and the energy to peel it off the crystal", "method": {"name": "r²SCAN+rVV10", "program": "dft", "known_error": "In our tests its exfoliation energies lay within the wide scatter of measurements for three crystals and 35% under the one measurement for a fourth, and of gapless layers only graphene has been compared, whose work function it put 0.3 eV too low."}, "notes": ["The layer's values leave out spin–orbit coupling.", "The layer was relaxed with about 14 Å of vacuum between its images, keeping its symmetry, and wasn't tested for distortions or unstable vibrations. Its cell is converged to about 0.3% by its stress, with any steps made between relaxations in fixed cells.", "The space group and the ground state are the bulk crystal's, as are the sizes of the errors in the later notes, though their warnings about the method hold for the layer too."], "caution": "Some of these results are doubtful; see the notes after them.", "values": {"exfoliation_energy_meV_per_Å2": 21.4, "exfoliation_energy_meV_per_atom": 57, "exfoliation_energy_from_a_better_stacking_meV_per_Å2": 24.1, "layer_band_gap_eV": 0.0, "layer_states_at_fermi_level_per_eV_per_atom": 0.42, "layer_work_function_eV": 5.74, "layer_magnetic_order": "none", "layer_thickness_between_outermost_nuclei_Å": 4.15, "layer_strain_when_freed_percent": {"least": -0.5, "greatest": -0.4}, "layer_spacing_in_the_crystal_Å": 7.26, "shortest_contact_between_layers_Å": 3.68}, "structure": {"free_layer": {"layer_group_in_its_standard_setting": "p-3m1", "cell": {"a": 3.923, "b": 3.923, "gamma": 120.0}, "columns": ["element", "x", "y", "height_Å"], "atoms": [["Ag", 0.0, 0.0, 0.0], ["Cu", 0.3333, 0.6667, -1.53], ["Cu", 0.6667, 0.3333, 1.53], ["Se", 0.6667, 0.3333, -2.076], ["Se", 0.3333, 0.6667, 2.076]], "relaxed_in": "r²SCAN+rVV10"}, "bulk_crystal": {"cell": {"a": 3.941, "c": 7.26}, "sites": [["Ag", "1a", 0, 0, 0], ["Cu", "2d", "1/3", "2/3", 0.2115], ["Se", "2d", "1/3", "2/3", 0.7179]], "relaxed_in": "r²SCAN+rVV10", "starting_structure": "a calculated one from the Alexandria database"}}, "ground_state": {"method": "r²SCAN+rVV10", "program": "dft", "energy_above_hull_meV_per_atom": 102, "magnetic_order": "none"}, "notes_on_the_results": {"notes": ["By an estimate from runs of rigid layers, the crystal would gain 2.8 meV/Å² by sliding its layers to another stacking.", "The shortest contact between the crystal's layers is Cu–Se, which may be partly a chemical bond, unlike those in the van der Waals crystals of our tests.", "The remaining notes are on the crystal's structure and ground state.", "The crystal's relaxation began in space group C2/m with 5 atoms in the primitive cell, and ended within 0.03 Å of the higher symmetry of space group P-3m1.", "Started from a learned potential's guess instead, DFT relaxes the crystal into another form, with space group P-3m1 and 17.94 Å³ per atom, which is 70 meV per atom lower, and which the energy above the hull doesn't count."]}, "run_times": {"this_property": ["r²SCAN+rVV10 single point, 7 runs (5 atoms): from 8 s to 23 s (both of those: 1,764 k-points) on 16 vCPUs (AMD EPYC), summing to 1.7 min.", "r²SCAN+rVV10 single point, 2 runs (5 atoms, 196 k-points, cell with vacuum): 10 to 13 s each on 4 vCPUs (AMD EPYC).", "r²SCAN+rVV10 relaxation in a fixed cell, 3 runs (5 atoms, 196 k-points, cell with vacuum, 4 steps): 7 to 10 s each on 16 vCPUs (AMD EPYC), summing to 24 s.", "r²SCAN+rVV10 single point with band energies (5 atoms, 196 k-points, bands at 115 k-points, cell with vacuum): 6 s on 16 vCPUs (AMD EPYC).", "Together these used 36 vCPU-minutes."]}}